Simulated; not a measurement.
{"formula": "Rb2O2", "space_group": "Immm", "property": "large polarons", "method": {"name": "r²SCAN, by Fröhlich's model and Feynman's solution of it, from the band masses, the Born charges and the vibrations at Γ", "program": "dft", "known_error": "In our tests on six simple semiconductors and halides, the electrons' coupling lay within 20% of the value that follows from measurements in five (listed by Devreese, arXiv:cond-mat/0004497) and was half of it in CuCl (whose measured phonon we took from memory), and holes, edges of d or f bands and compounds of Pb, Bi or Po weren't tested."}, "notes": ["Masses are in electron masses, at the polar phonons' energy from each band edge, and α is the Fröhlich coupling. The model leaves out short-range forces, which can trap a carrier whatever its α.", "Here k is in the reciprocal vectors of the cell that is given.", "The remaining notes are on the crystal's structure and ground state.", "The gap in r²SCAN is typically 20 to 30% too narrow, by our tests."], "caution": "Some of these results are doubtful; see the notes after them.", "values": {"electron_frohlich_coupling": 3.44, "electron_polaron_binding_meV": 129, "electron_polaron_mass_m_e": 1.5, "hole_frohlich_coupling": 6.91, "hole_polaron_binding_meV": null, "hole_polaron_mass_m_e": null, "mean_longitudinal_polar_phonon_meV": 36}, "structure": {"cell": {"a": 4.178, "b": 5.993, "c": 7.061}, "sites": [["Rb", "4i", 0, 0, 0.2561], ["O", "4g", 0, 0.3744, 0]], "relaxed_in": "r²SCAN", "starting_structure": "a calculated one from the Materials Project"}, "ground_state": {"method": "r²SCAN", "program": "dft", "energy_above_hull_meV_per_atom": 0, "magnetic_order": "none"}, "notes_on_the_results": {"notes": ["ε∞ is 2.57 and ε₀ is 5.61, and 1/ε∞ − 1/ε₀, as a mean over directions, is 0.212. The longitudinal polar modes that screen most lie at about 36 meV.", "Electrons, at a point near k = (0, 0.26, 0): the conductivity mass is 0.69, and α uses ⟨√m⟩² = 0.69. Summed over the polar modes, α is 3.44, and with a mean phonon of 36 meV the length √(ħ/2mω) is 12.4 Å. The polaron is bound by 129 meV, and its mass is 1.5.", "Holes, at Γ: the conductivity mass is 2.7, and α uses ⟨√m⟩² = 2.8. Summed over the polar modes, α is 6.91, and with a mean phonon of 36 meV the length √(ħ/2mω) is 6.2 Å. The polaron is bound by 285 meV, and its mass is 42. The polaron's binding and mass count as no value, since so strongly coupled a carrier may well trap itself and hop, which a large polaron's model doesn't describe."]}, "run_times": {"this_property": ["r²SCAN DFPT Γ-point phonons, permittivity and Born charges with their ground state (4 atoms, 192 k-points, further k-points of its own for the field's response): 22 s on 4 vCPUs (Intel Xeon 6975P-C).", "r²SCAN single point with band energies, 2 runs (4 atoms, 96 k-points): 7 s (bands at 56 k-points) and 9 s (bands at 98 k-points) on 4 vCPUs (Intel Xeon).", "Together these used 2.5 vCPU-minutes."]}}